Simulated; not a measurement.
{"material": "amorphous Ca₀.₇Y₀.₃O₀.₈₄N₀.₂₁ on GaN", "family": "amorphous insulators on GaN and silicon carbide", "design": {"channel": "GaN", "host": "Ca", "guest": "Y", "share": 0.3, "nitrogen": 0.2}, "what": "one cell of amorphous Ca₀.₇Y₀.₃O₀.₈₄N₀.₂₁", "formula": "Ca37Y16N12O43", "method": "Quenched from the melt with the learned potential PET-MAD, which also gave the vibrations, and relaxed with its cell in r²SCAN (our DFT code). The gap with vibrations is from one snapshot, so its difference from the gap at rest is noisy. A gap is at Γ. It passes over one filled level for every 20 anions, and up to as many empty ones that are spread over fewer than ten atoms. The optical permittivity is from r²SCAN in VASP.", "check_against_measurements": {"summary": "Barriers for holes were compared with 18 photoemission values from three groups, mostly of simple oxides on GaN. A change of insulator within one group's values was 0.63 eV off, against 1.03 eV for predicting no change, but among the metal oxides alone it was hardly better than predicting no change. Barriers for electrons failed the same check (1.6 eV off, no better than no change), and oxynitrides, the interface's own dipole and the other properties are unchecked.", "properties": {"barrier for holes": {"bar": "missed, with an error in a change of 0.63 eV, where 0.5 was allowed and predicting no change gives 1.03", "least_change_taken_as_resolved": "0.65 eV"}}, "failed": {"barrier for electrons": "an error in a change of 1.63 eV, against a bar of 0.50 and 1.60 for predicting no change"}}, "known_limit": "Against 12 measured cases on GaN and SiC, ten of this method's conduction edges were within about 0.8 eV, as often high as low. MgO's was about 3 eV too low, and that of an oxide of Al and Ti 1.5 eV too high. So a change in the barrier for electrons between insulators was no better than predicting none.", "caveats": ["By our own rule, a cell is partly crystallised if its cations' strongest Bragg peak is over half a perfect crystal's. Glassy ones have 0.15 to 0.4 of it, and some lie between.", "The hybrid's gaps of these glasses can miss those of real films by about 2 eV either way. Silica's is 9.9 eV against a measured 8.9 (Afanas'ev and Stesmans, 2000), and MgO's barriers on GaN are 2.3 eV for holes and 0.1 for electrons, against a measured 1.2 and 2.8 (Supardan and colleagues, 2019)."], "quench_ps": 13.8, "partly_crystallised": false, "gap_ev": {"r2scan": 1.684, "hse06": 2.384, "dielectric_dependent_pbe0": 3.234, "dielectric_dependent_pbe0_with_vibrations": 3.119}, "cations": {"Ca": {"anions_around": 4.73, "median_bond_angstrom": 2.343}, "Y": {"anions_around": 5.188, "median_bond_angstrom": 2.266}}, "largest_force_left_ev_angstrom": 0.043, "structure_from_learned_potential": {"lattice_angstrom": [[12.473, 0.0, 0.0], [0.0, 12.473, 0.0], [0.0, 0.0, 12.473]], "sites_fractional": [["Ca", 0.7517, 0.2525, 0.0555], ["O", 0.7775, 0.7636, 0.6533], ["O", 0.6082, 0.5977, 0.2156], ["Ca", 0.084, 0.3334, 0.4778], ["Y", 0.4261, 0.9898, 0.2982], ["O", 0.9489, 0.9284, 0.6519], ["O", 0.6688, 0.8435, 0.2888], ["Ca", 0.9865, 0.1369, 0.069], ["O", 0.1083, 0.0511, 0.7828], ["O", 0.8573, 0.9416, 0.4438], ["N", 0.4864, 0.9609, 0.8212], ["O", 0.1032, 0.1652, 0.5404], ["O", 0.3258, 0.738, 0.9006], ["N", 0.2649, 0.2662, 0.8143], ["Ca", 0.9753, 0.8082, 0.467], ["Ca", 0.2809, 0.1003, 0.1056], ["Ca", 0.0517, 0.3675, 0.1695], ["Y", 0.729, 0.0003, 0.3316], ["Ca", 0.7595, 0.6773, 0.275], ["Ca", 0.0106, 0.4827, 0.6668], ["O", 0.6157, 0.62, 0.4662], ["Ca", 0.4868, 0.9888, 0.6269], ["Ca", 0.9202, 0.045, 0.7994], ["Y", 0.5911, 0.4648, 0.3589], ["Y", 0.4627, 0.6799, 0.2563], ["Y", 0.1326, 0.9387, 0.6507], ["O", 0.2905, 0.1006, 0.3026], ["Ca", 0.4027, 0.5675, 0.8982], ["N", 0.9483, 0.9473, 0.9848], ["O", 0.8198, 0.6343, 0.0924], ["O", 0.1446, 0.2276, 0.1159], ["O", 0.7077, 0.0665, 0.1388], ["Ca", 0.5843, 0.8004, 0.465], ["Ca", 0.6036, 0.9032, 0.1275], ["O", 0.4814, 0.7665, 0.1092], ["Ca", 0.9435, 0.0871, 0.5183], ["O", 0.3107, 0.6511, 0.5354], ["N", 0.0049, 0.3904, 0.8293], ["O", 0.3972, 0.2463, 0.1216], ["Ca", 0.4642, 0.4347, 0.1284], ["Ca", 0.3614, 0.8246, 0.7475], ["N", 0.4072, 0.512, 0.2957], ["Ca", 0.2939, 0.8184, 0.4814], ["Ca", 0.407, 0.2837, 0.9431], ["Ca", 0.1814, 0.6332, 0.653], ["Ca", 0.0973, 0.2226, 0.7217], ["O", 0.5353, 0.167, 0.6372], ["Ca", 0.1144, 0.9205, 0.9139], ["N", 0.6978, 0.8307, 0.9683], ["O", 0.2608, 0.9979, 0.9652], ["Ca", 0.1607, 0.6629, 0.9097], ["Ca", 0.782, 0.3021, 0.31], ["Ca", 0.3121, 0.4077, 0.6936], ["O", 0.5569, 0.5221, 0.9932], ["Ca", 0.4836, 0.604, 0.6031], ["O", 0.9043, 0.1889, 0.6814], ["O", 0.8573, 0.1646, 0.9332], ["Y", 0.9459, 0.7592, 0.7323], ["Y", 0.9318, 0.5197, 0.9572], ["O", 0.4476, 0.0052, 0.1304], ["N", 0.6273, 0.3337, 0.2017], ["O", 0.4153, 0.4365, 0.5367], ["O", 0.429, 0.8228, 0.3672], ["O", 0.2219, 0.5338, 0.8034], ["N", 0.9656, 0.6825, 0.889], ["O", 0.3322, 0.4361, 0.9946], ["N", 0.5635, 0.0896, 0.3239], ["O", 0.1403, 0.7968, 0.7524], ["O", 0.8808, 0.6768, 0.4038], ["Y", 0.6264, 0.8504, 0.8049], ["Ca", 0.2735, 0.2839, 0.2466], ["O", 0.733, 0.9907, 0.7689], ["Y", 0.1765, 0.3954, 0.9172], ["Ca", 0.5491, 0.3539, 0.6313], ["Y", 0.775, 0.9275, 0.6025], ["O", 0.1718, 0.4515, 0.5797], ["O", 0.1293, 0.9024, 0.4731], ["Y", 0.8013, 0.3056, 0.5691], ["Y", 0.2961, 0.4994, 0.4347], ["O", 0.0782, 0.4922, 0.0388], ["O", 0.8985, 0.2719, 0.1661], ["O", 0.7909, 0.1595, 0.444], ["O", 0.7196, 0.352, 0.7212], ["O", 0.0034, 0.6584, 0.6105], ["O", 0.7892, 0.4083, 0.9604], ["Y", 0.6081, 0.1665, 0.4748], ["Ca", 0.771, 0.0088, 0.9777], ["Ca", 0.3989, 0.8842, 0.9891], ["O", 0.4837, 0.4824, 0.7526], ["N", 0.65, 0.3401, 0.4758], ["Y", 0.5536, 0.1745, 0.1655], ["N", 0.306, 0.9615, 0.6129], ["Ca", 0.5998, 0.1228, 0.8021], ["O", 0.7874, 0.4858, 0.3024], ["Ca", 0.7872, 0.6094, 0.539], ["Ca", 0.2992, 0.0804, 0.8062], ["Ca", 0.2239, 0.0653, 0.4647], ["Ca", 0.626, 0.4201, 0.8685], ["N", 0.9208, 0.4194, 0.5181], ["O", 0.5887, 0.2428, 0.9372], ["O", 0.6347, 0.9721, 0.5089], ["O", 0.1513, 0.3987, 0.328], ["Ca", 0.623, 0.6734, 0.0446], ["Y", 0.856, 0.3003, 0.8249], ["O", 0.5148, 0.7854, 0.6515], ["Ca", 0.9468, 0.5202, 0.3684], ["Ca", 0.7243, 0.4788, 0.1305], ["Y", 0.8716, 0.7808, 0.0049]]}, "structure_after_r2scan": {"lattice_angstrom": [[12.561, 0.176, -0.102], [0.176, 12.48, 0.03], [-0.102, 0.03, 12.383]], "sites_fractional": [["Ca", 0.7555, 0.2486, 0.06], ["O", 0.7731, 0.7773, 0.6497], ["O", 0.6135, 0.5989, 0.2133], ["Ca", 0.0889, 0.3342, 0.4828], ["Y", 0.4335, 0.99, 0.2959], ["O", 0.9491, 0.9329, 0.6479], ["O", 0.6632, 0.8445, 0.2874], ["Ca", 0.9914, 0.1341, 0.0701], ["O", 0.1087, 0.0496, 0.7841], ["O", 0.855, 0.9448, 0.4387], ["N", 0.4884, 0.9599, 0.8162], ["O", 0.1033, 0.1621, 0.5415], ["O", 0.3208, 0.7409, 0.8978], ["N", 0.2634, 0.2658, 0.8161], ["Ca", 0.971, 0.8106, 0.4661], ["Ca", 0.2859, 0.1024, 0.1011], ["Ca", 0.0509, 0.3622, 0.1756], ["Y", 0.7252, 0.0004, 0.3265], ["Ca", 0.7609, 0.6776, 0.272], ["Ca", 0.0119, 0.4851, 0.6734], ["O", 0.6175, 0.6222, 0.464], ["Ca", 0.4809, 0.9957, 0.6242], ["Ca", 0.9226, 0.0437, 0.8012], ["Y", 0.5965, 0.467, 0.3577], ["Y", 0.4731, 0.686, 0.261], ["Y", 0.1309, 0.939, 0.6489], ["O", 0.2934, 0.0967, 0.3006], ["Ca", 0.3991, 0.5687, 0.8967], ["N", 0.9513, 0.9391, 0.9804], ["O", 0.821, 0.6308, 0.0911], ["O", 0.1457, 0.2243, 0.118], ["O", 0.7099, 0.0614, 0.1403], ["Ca", 0.5863, 0.8016, 0.4743], ["Ca", 0.6058, 0.9032, 0.1198], ["O", 0.4844, 0.7692, 0.1093], ["Ca", 0.9442, 0.0894, 0.5161], ["O", 0.3081, 0.6523, 0.5338], ["N", 0.0038, 0.3847, 0.8322], ["O", 0.3973, 0.2492, 0.1208], ["Ca", 0.4618, 0.4401, 0.1301], ["Ca", 0.3686, 0.8236, 0.7436], ["N", 0.4132, 0.5221, 0.2987], ["Ca", 0.2914, 0.8183, 0.4763], ["Ca", 0.4085, 0.2885, 0.9411], ["Ca", 0.1762, 0.635, 0.6471], ["Ca", 0.0934, 0.2215, 0.7241], ["O", 0.5354, 0.1691, 0.6374], ["Ca", 0.1205, 0.9178, 0.9141], ["N", 0.7011, 0.8281, 0.9647], ["O", 0.2628, 0.9971, 0.9646], ["Ca", 0.1569, 0.6661, 0.9027], ["Ca", 0.7854, 0.3009, 0.3133], ["Ca", 0.3084, 0.4087, 0.6947], ["O", 0.5539, 0.5235, 0.9927], ["Ca", 0.4814, 0.6002, 0.5985], ["O", 0.9024, 0.187, 0.6834], ["O", 0.8609, 0.1612, 0.9373], ["Y", 0.9439, 0.7641, 0.733], ["Y", 0.93, 0.5143, 0.9596], ["O", 0.4519, 0.0082, 0.1263], ["N", 0.6312, 0.3333, 0.2002], ["O", 0.4089, 0.4326, 0.5391], ["O", 0.4312, 0.8267, 0.372], ["O", 0.2127, 0.5341, 0.8016], ["N", 0.9607, 0.6734, 0.8844], ["O", 0.3307, 0.4402, 0.9931], ["N", 0.5632, 0.0954, 0.3223], ["O", 0.13, 0.7963, 0.7524], ["O", 0.8799, 0.6784, 0.4031], ["Y", 0.6326, 0.8499, 0.7973], ["Ca", 0.2758, 0.2777, 0.2482], ["O", 0.735, 0.9938, 0.7715], ["Y", 0.174, 0.3945, 0.92], ["Ca", 0.5472, 0.354, 0.6328], ["Y", 0.7755, 0.9423, 0.6007], ["O", 0.1703, 0.4581, 0.5779], ["O", 0.1244, 0.9011, 0.4692], ["Y", 0.8005, 0.3088, 0.5729], ["Y", 0.296, 0.5002, 0.4308], ["O", 0.074, 0.4833, 0.0453], ["O", 0.9023, 0.262, 0.1728], ["O", 0.787, 0.1589, 0.451], ["O", 0.7191, 0.3555, 0.7246], ["O", 0.9951, 0.6603, 0.6108], ["O", 0.7891, 0.4042, 0.9636], ["Y", 0.6085, 0.1707, 0.4743], ["Ca", 0.7749, 0.0063, 0.9768], ["Ca", 0.4008, 0.8831, 0.9863], ["O", 0.479, 0.48, 0.755], ["N", 0.6489, 0.344, 0.4791], ["Y", 0.5554, 0.1776, 0.1612], ["N", 0.3026, 0.9578, 0.6107], ["Ca", 0.5982, 0.1207, 0.8038], ["O", 0.7922, 0.4836, 0.3027], ["Ca", 0.7888, 0.6176, 0.5418], ["Ca", 0.2971, 0.0799, 0.806], ["Ca", 0.2185, 0.0602, 0.4581], ["Ca", 0.6247, 0.4164, 0.8727], ["N", 0.9243, 0.4163, 0.5239], ["O", 0.5898, 0.2402, 0.9404], ["O", 0.629, 0.9742, 0.5119], ["O", 0.1581, 0.3952, 0.3314], ["Ca", 0.6224, 0.6728, 0.0417], ["Y", 0.8555, 0.298, 0.8277], ["O", 0.518, 0.7754, 0.6548], ["Ca", 0.9464, 0.5193, 0.3747], ["Ca", 0.7249, 0.4771, 0.1308], ["Y", 0.8732, 0.7744, 0.0027]]}, "run_times": ["r²SCAN and HSE06 on the channel's crystal in our DFT code (4 atoms): 11 s on 16 vCPUs (Intel Xeon).", "melt, quench and vibrations of the glass with PET-MAD, 6 runs (108 atoms): 2,046 to 4,787 s each on 4 vCPUs (AMD EPYC).", "r²SCAN relaxation of the glass in our DFT code, 6 runs (108 atoms): 193 to 735 s each on 16 vCPUs (Intel Xeon).", "levels of the glass in our DFT code, once with HSE06 and twice with dielectric-dependent PBE0, 6 runs (108 atoms): 384 to 557 s each on 16 vCPUs (Intel Xeon).", "melt and quench of the insulator on the channel with PET-MAD, 10 runs (291 atoms): 634 to 2,072 s each on 16 vCPUs (AMD EPYC, Intel Xeon).", "r²SCAN relaxation of the stack in our DFT code, 10 runs (381 atoms): 616 to 2,050 s each on 16 vCPUs (AMD EPYC, Intel Xeon)."]}